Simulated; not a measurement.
{"formula": "Cs2PdICl6", "space_group": "I4/mmm", "property": "relaxed structure and formation energy", "method": {"name": "r²SCAN+rVV10", "program": "dft"}, "notes": ["A learned potential took the relaxation's first steps, and DFT finished it. No distortion of lower symmetry was looked for, except any that an order of spins or orbitals brings, so the crystal may be unstable against one.", "The values with spin–orbit coupling rest on a further run, with no atom moved. All the others leave it out.", "The hull is built from a list of measured and predicted phases of these elements, in the same method. Most of those were relaxed by a learned potential and then loosely by DFT, which in a few left the potential's cell as it was.", "In our tests the cohesive energies of 22 transition metals missed by 0.4 eV per atom on average, and a compound carries its elements' errors in proportion.", "The states at the Fermi level are averaged over about 0.1 eV.", "A label such as Cl1 counts that element's sites, in the structure's order.", "The formation energy is relative to bcc Cs, fcc Pd (ferromagnetic in r²SCAN+rVV10, unlike the real metal; the moments lower that metal by about 10 meV per Pd atom), solid I₂ and Cl₂ molecules.", "Our list of phases has no other structure of this formula, so none was compared."], "caution": "Some of these results are doubtful; see the notes after them.", "structure": {"cell": {"a": 7.847, "c": 10.142}, "sites": [["Cs", "4d", 0, 0.5, 0.25], ["Pd", "2a", 0, 0, 0], ["I", "2b", 0, 0, 0.5], ["Cl", "4e", 0, 0, 0.243], ["Cl", "8h", 0.2108, 0.2108, 0]], "relaxed_in": "r²SCAN+rVV10", "before_relaxation": {"source": "a calculated one from the Alexandria database", "space_group": "I4/mmm", "cell": {"a": 8.06, "c": 10.308}, "sites": [["Cs", "4d", 0, 0.5, 0.25], ["Pd", "2a", 0, 0, 0], ["I", "2b", 0, 0, 0.5], ["Cl", "4e", 0, 0, 0.2453], ["Cl", "8h", 0.2077, 0.2077, 0]]}}, "values": {"formation_energy_eV_per_atom": -1.298, "energy_above_hull_meV_per_atom": 81, "cohesive_energy_eV_per_atom": 2.83, "band_gap_eV": 0.0, "states_at_fermi_level_per_eV_per_atom": 0.2, "unenhanced_sommerfeld_coefficient_mJ_per_K2_per_mol_of_atoms": 0.46, "density_g_per_cm3": 3.78, "volume_Å3_per_atom": 31.23, "magnetic_order": "none", "formation_energy_with_spin_orbit_eV_per_atom": -1.305, "band_gap_with_spin_orbit_eV": 0.0, "states_at_fermi_level_with_spin_orbit_per_eV_per_atom": 0.23, "dimensions_of_bonding": 3, "is_polar": false, "nearest_neighbours_Å": {"Pd–Cl": 2.34, "I–Cl": 2.61, "Cs–Cl": 3.78}, "neighbours": {"Cs": "12 Cl (8 at 3.78 and 4 at 3.92 Å) [distorted CsCl₁₂ cuboctahedron]", "Pd": "6 Cl (4 at 2.34 and 2 at 2.46 Å) [PdCl₆ octahedron]", "I": "2 Cl at 2.61 Å (180° apart)", "Cl1": "1 Pd at 2.46 Å, 1 I at 2.61 Å (Pd–Cl–I 180°) and 4 Cs at 3.92 Å", "Cl2": "1 Pd at 2.34 Å and 4 Cs at 3.78 Å"}, "lowest_mixture_of_other_formulas": [{"formula": "Cs2PdCl6", "space_group": "Fm-3m", "share_of_atoms": 0.9, "formation_energy_eV_per_atom": -1.532, "structure_is_from": "the Materials Project"}, {"formula": "I2", "share_of_atoms": 0.1}], "energy_above_that_mixture_meV_per_atom": 81}, "notes_on_the_results": {"notes": ["No lower state came from starting with parallel or opposed spins. The first, coarse run had moments, which died in the relaxation.", "In our runs, under 1% of the halogen-rich crystals that began from a measured structure were metals without moments. So the real crystal may distort, split its valences or take moments, and have a gap, though HSE06 seldom opened one in such a metal's own structure."], "on_the_method": {"known_error": "On compounds with a large volume per atom in our tests, it missed measured formation enthalpies by 0.06 eV per atom and volumes by 1.7% on average. Its competing phases and elements may have used any of our builds. Put on one zero, their energies agreed within 0.13 meV per atom in nine of ten, but about one magnetic run in fifty ended in another state."}}, "run_times": {"relaxation_and_ground_state": ["The learned potential PET-MAD, first guess at the structure, which DFT may not use (10 atoms): 13 s on 4 vCPUs (Intel Xeon).", "r²SCAN+rVV10 single point, 8 runs (10 atoms): from 9 s (5×5×5 k-mesh, light settings) to 25 s (7×7×7 k-mesh) on 4 vCPUs (Intel Xeon), summing to 2.1 min.", "r²SCAN+rVV10 single point, 2 runs (20 atoms, spin-polarised, light settings): 9 s (54 k-points) and 14 s (64 k-points) on 16 vCPUs (Intel Xeon).", "r²SCAN+rVV10 relaxation, 3 runs (10 atoms): from 10 s (7×7×7 k-mesh, 4 steps) to 14 s (5×5×5 k-mesh, spin-polarised, 6 steps) on 16 vCPUs (Intel Xeon), summing to 35 s.", "r²SCAN+rVV10 single point with band energies (10 atoms, 144 k-points, bands at 94 k-points): 8 s on 16 vCPUs (Intel Xeon).", "r²SCAN+rVV10 single point with density of states (10 atoms, 75 k-points, 600-point k-mesh for the density of states): 11 s on 16 vCPUs (Intel Xeon).", "r²SCAN+rVV10+SOC single point with density of states (10 atoms, 75 k-points, 600-point k-mesh for the density of states): 16 s on 16 vCPUs (Intel Xeon).", "Together these used 34 vCPU-minutes."]}}